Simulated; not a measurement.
{"formula": "Ba2InMoO6", "space_group": "I4/mmm", "property": "infrared spectrum", "method": {"name": "r²SCAN+U (U = 2.7 eV on Mo), from the harmonic vibrations at Γ and the Born charges, with those charges from Berry phases, and with the electronic permittivity in HSE06", "program": "dft", "known_error": "In our tests of r²SCAN on 200 measured infrared and Raman lines of 41 crystals, half of the frequencies were within 1.6% and nine in ten within 7%, soft ones worst, but no intensity was compared with a measurement; none of those tests was on a magnet."}, "notes": ["In our tests HSE06's electronic permittivity was 5% below the measured one in MnO, and 7 to 25% below PBEsol+U's in four oxides.", "By symmetry, the optical modes are 2A1g + 2B1g + B2g + 3Eg, seen in Raman spectra alone; 4A2u + 5Eu, seen in infrared spectra alone; and A2g + B1u, seen in neither.", "Only a few kinds of bond are examined in naming a mode's motion, so it may also stretch others.", "The magnetic order has less symmetry than the atoms, and the modes are averaged over its domains, so any splitting that it causes is left out.", "The lines are at their harmonic, transverse frequencies. Stability away from Γ wasn't calculated. Intensities are areas, averaged over directions and for a mole of the formula as it's written. A relative one has the largest as 100, and is null where symmetry forbids the line. Brackets give the direction of the field that is absorbed. Only the main shares of the kinetic energy are given.", "The remaining notes are on the crystal's structure and ground state.", "The gap in r²SCAN+U may be too narrow, but a U on Mo or W can also open a gap in a crystal that is really a metal.", "r²SCAN+U can choose the wrong magnetic order, or give one to a crystal that really has none.", "A U can give moments to a compound with one d electron that really has none, as it does the metal SrVO₃, and VO₂, whose ions really pair."], "values": {"infrared_active_lines": 9, "strongest_line_cm-1": 549, "its_intensity_km_per_mol": 2980, "total_intensity_km_per_mol": 11669, "highest_polar_longitudinal_frequency_cm-1": 766, "lines": [{"frequency_cm-1": 62, "symmetry": "A2g", "relative_intensity": null, "raman_active": false, "kinetic_energy": "O 100%", "motion": "turns MoO₆ groups"}, {"frequency_cm-1": 72, "symmetry": "Eg", "relative_intensity": null, "raman_active": true, "kinetic_energy": "O 97%", "motion": "turns MoO₆ groups"}, {"frequency_cm-1": 108, "symmetry": "B1g", "relative_intensity": null, "raman_active": true, "kinetic_energy": "Ba 99%"}, {"frequency_cm-1": 111, "symmetry": "Eg", "relative_intensity": null, "raman_active": true, "kinetic_energy": "Ba 97%"}, {"frequency_cm-1": 115, "symmetry": "A2u (∥ c)", "relative_intensity": 12, "raman_active": false, "kinetic_energy": "Ba 52%, O 21%"}, {"frequency_cm-1": 125, "symmetry": "Eu (⊥ c)", "relative_intensity": 20, "raman_active": false, "kinetic_energy": "Ba 52%, O 20%, In 16%"}, {"frequency_cm-1": 202, "symmetry": "A2u (∥ c)", "relative_intensity": 47, "raman_active": false, "kinetic_energy": "In 55%, O 44%"}, {"frequency_cm-1": 215, "symmetry": "Eu (⊥ c)", "relative_intensity": 70, "raman_active": false, "kinetic_energy": "O 63%, In 37%"}, {"frequency_cm-1": 223, "symmetry": "B1u", "relative_intensity": null, "raman_active": false, "kinetic_energy": "O 100%", "motion": "bends MoO₆ groups"}, {"frequency_cm-1": 228, "symmetry": "Eu (⊥ c)", "relative_intensity": 6, "raman_active": false, "kinetic_energy": "O 76%, In 19%", "motion": "bends MoO₆ groups"}, {"frequency_cm-1": 309, "symmetry": "Eu (⊥ c)", "relative_intensity": 50, "raman_active": false, "kinetic_energy": "Mo 64%, O 29%", "motion": "bends MoO₆ groups"}, {"frequency_cm-1": 315, "symmetry": "A2u (∥ c)", "relative_intensity": 20, "raman_active": false, "kinetic_energy": "Mo 62%, O 26%", "motion": "bends MoO₆ groups"}, {"frequency_cm-1": 323, "symmetry": "B1g", "relative_intensity": null, "raman_active": true, "kinetic_energy": "O 99%", "motion": "bends MoO₆ groups"}, {"frequency_cm-1": 337, "symmetry": "Eg", "relative_intensity": null, "raman_active": true, "kinetic_energy": "O 100%", "motion": "bends MoO₆ groups"}, {"frequency_cm-1": 527, "symmetry": "B2g", "relative_intensity": null, "raman_active": true, "kinetic_energy": "O 100%", "motion": "stretches Mo–O antisymmetrically"}, {"frequency_cm-1": 527, "symmetry": "A1g", "relative_intensity": null, "raman_active": true, "kinetic_energy": "O 100%", "motion": "stretches Mo–O antisymmetrically"}, {"frequency_cm-1": 549, "symmetry": "Eu (⊥ c)", "relative_intensity": 100, "raman_active": false, "kinetic_energy": "O 96%", "motion": "stretches Mo–O antisymmetrically"}, {"frequency_cm-1": 593, "symmetry": "A2u (∥ c)", "relative_intensity": 68, "raman_active": false, "kinetic_energy": "O 92%", "motion": "stretches Mo–O antisymmetrically"}, {"frequency_cm-1": 799, "symmetry": "A1g", "relative_intensity": null, "raman_active": true, "kinetic_energy": "O 100%", "motion": "stretches Mo–O symmetrically"}]}, "structure": {"cell": {"a": 5.887, "c": 8.165}, "sites": [["Ba", "4d", 0, 0.5, 0.25], ["In", "2a", 0, 0, 0], ["Mo", "2b", 0, 0, 0.5], ["O", "4e", 0, 0, 0.2667], ["O", "8h", 0.2579, 0.2579, 0]], "relaxed_in": "r²SCAN+U (U = 2.7 eV on Mo)", "starting_structure": "a calculated one from the Alexandria database"}, "ground_state": {"method": "r²SCAN+U", "program": "dft", "energy_above_hull_meV_per_atom": 0, "magnetic_order": "antiferromagnetic"}, "notes_on_the_results": {"notes": ["The Born charges, as means over directions and each element's atoms, are 2.77 for Ba, 4.38 for In, 6.40 for Mo and −2.72 for O. A line's dipole needn't follow from the mean Born charges, since their principal values run from −4.64 to −1.82 for O."]}, "run_times": {"this_property": ["r²SCAN+U finite-difference Γ-point phonons with their ground state (20 atoms, 96 k-points, spin-polarised): 8.8 min on 16 vCPUs (Intel Xeon).", "r²SCAN+U single point with Berry-phase polarisation, 16 runs (20 atoms, 245 k-points, spin-polarised): 15 s to 2.6 min each on 16 vCPUs (Intel Xeon), summing to 18 min.", "HSE06 single point (20 atoms, 32 k-points, spin-polarised): 1.8 min on 16 vCPUs (AMD EPYC).", "HSE06 DFPT permittivity and Born charges with their ground state (20 atoms, 32 k-points, further k-points of its own for the field's response, spin-polarised): 9.9 min on 32 vCPUs (Intel Xeon).", "Together these used 13 vCPU-hours."]}}